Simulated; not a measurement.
{"material": "amorphous Si₃N₄", "defect": "Na in place of Si", "method": "These results are calculated by density functional theory, in the hybrid HSE06 unless a key names another functional. The film is modelled by 6 periodic cells, with no surface, which were chosen from 32 for a low energy, a wide gap and few dangling bonds. First learned NEP potentials quenched them from the melt at about 20 K/ps and a chosen density, with springs against gas molecules, and the learned PET-MAD-S 1.6 annealed those. r²SCAN then aged each by keeping whichever of over 100 local disturbances lowered it, and r²SCAN+rVV10 relaxed it to zero stress. Plain r²SCAN then relaxed its atoms once more. Each site is a random Si atom of a cell. The film only relaxes about the defect, and isn't melted or annealed with it, so an impurity that was there during growth may be bonded otherwise. Our plane-wave PAW DFT code relaxed each charge at fixed volume and spin, first in r²SCAN (500 eV) from distorted starts and from the neighbouring charges' structures, and then in HSE06 (450 eV) from the best of those, at Γ. Spin–orbit coupling and zero-point motion are left out. Charged cells have Kumagai and Oba's correction, and vertical levels that of Gake et al., both in our own code, with the film's dielectric constants from perturbation theory in r²SCAN, at Γ in one to three of its cells.", "known_error": "In our tests, mostly on vacancies, H and main-group guests in oxides and nitrides, a site's thermodynamic level in HSE06 moved by 0.05 eV in VASP at the same structures (root mean square), by 0.2 in a cell four times as large, and by 0.2 with 60% more starts, which moved a mean of six sites by 0.1. Most hardly moved, and a few by 1 eV or more. Those starts moved HSE06's vertical levels by 0.4 eV, and formation energies in both HSE06 and r²SCAN by 0.2, apart from two sites in Si₃N₄. Where we compared them, HSE06's gaps of such cells lay from about 1.5 eV under measured ones (SiO₂ and AlN) to about 1 over (Nb₂O₅), so whether a level near an edge is in a real film's gap isn't settled.", "check_against_measurements": "We found no measured level of an identified defect in an amorphous nitride. In HSE06, eleven vertical levels in amorphous oxides were 0.9 eV from measured absorption, photoemission and detrapping energies (root mean square), which misses our bar of 0.6, though an absorption also has the attraction that these leave out. The error in a change was 1.2 eV, against 2.1 for predicting none. HSE06's thermodynamic levels in two silicate glasses failed against redox potentials in melts: under 80% of pairs were in order, and changes were worse than predicting none. A melt compensates each charge and these cells don't, and the errors follow the defect's charge, by about 1 eV for each unit.", "definitions": "A level is the Fermi level at which two relaxed charges are equal in energy, whatever barrier lies between them. A vertical level keeps the atoms of its first charge, and has no attraction between electron and hole. Each method's edges are its own highest filled and lowest empty levels of the same cell with nothing added. They can be tail states, and they and the film's own traps can lie on the miscoordinated atoms that a fast quench leaves. U is the level at which a charge gains an electron less that at which it loses one. It is given only at sites where every carrier is on or beside the defect, and the spin on the Na changes in both steps with no bond between anions made or broken, so its mean needn't be the difference of the mean levels. A carrier counts as spread if under about half of it lies in a sphere of 15 atoms' volume. So small a cell can't hold a shallow, hydrogen-like state. A state with no unpaired electron is spin-restricted. Each method has its own state of each charge, which is the lowest that it found, except that one with a spread carrier has to be 0.7 eV lower to count, and one with a carrier trapped elsewhere 0.5 eV. Charges that weren't tried can be lower, as the film itself can trap further carriers. A bond is any contact within 0.45 Å of the covalent radii's sum that no third atom bridges at over 80°. Formation energies have the Fermi level at the method's own valence edge, and exchange atoms with bcc Na and Si. They leave out what the glass itself gained, where undoing the defect shows a gain. If the Na held all the change, its formal valence would be the charge plus 4. An atom's spin or share is that in its Voronoi cell.", "charges_tried": ["−1", "−2", "−3"], "site": "1 of 6", "place_angstrom": [4.17, 4.9, 0.93], "bonds_of_the_Si_that_was_there_in_r2scan": "N at 1.66, N at 1.74, N at 1.74, N at 1.80 Å", "the_host_cells_atoms_by_number_of_bonds_in_r2scan": {"N": {"2": 2, "3": 59, "4": 3}, "Si": {"4": 47, "5": 1}}, "structure_before_relaxing_made_from_the_r2scan_host": {"lattice_angstrom": [[10.575, -0.064, 0.261], [-0.064, 10.598, 0.263], [0.263, 0.264, 11.013]], "positions_angstrom": {"N1": [5.86, 10.84, 11.1], "N2": [1.04, 10.21, 10.11], "N3": [1.37, 6.85, 0.72], "N4": [6.43, 2.37, 1.78], "N5": [6.8, 9.66, 8.43], "N6": [8.39, 6.2, 10.45], "N7": [9.11, 1.7, 3.11], "N8": [3.41, 5.21, 10.64], "N9": [2.42, 2.71, 6.55], "N10": [6.67, 8.37, 11.04], "N11": [2.14, 8.82, 8.37], "N12": [4.31, 4.57, 7.54], "N13": [10.57, 7.93, 3.21], "N14": [2.46, 6.14, 8.75], "N15": [5.8, 4.85, 0.33], "N16": [7.61, 4.13, 3.67], "N17": [10.26, 10.36, 1.89], "N18": [6.0, 1.8, 7.98], "N19": [4.03, 0.7, 6.29], "N20": [7.78, 2.88, 6.27], "N21": [1.61, 2.52, 3.01], "N22": [7.38, 2.46, 10.07], "N23": [0.66, 5.0, 5.82], "N24": [8.38, 9.47, 3.97], "N25": [6.26, 0.21, 5.34], "N26": [8.85, 6.24, 7.53], "N27": [10.48, 2.3, 5.57], "N28": [8.78, 1.52, 8.12], "N29": [8.35, 6.68, 4.36], "N30": [3.2, 0.76, 8.81], "N31": [2.04, 1.33, 0.42], "N32": [7.31, 10.53, 1.84], "N33": [10.16, 8.44, 5.83], "N34": [1.06, 0.19, 6.83], "N35": [1.49, 5.61, 3.24], "N36": [4.04, 6.52, 1.69], "N37": [0.43, 5.0, 10.42], "N38": [5.37, 7.15, 4.33], "N39": [10.44, 2.09, 10.45], "N40": [3.53, 3.65, 1.97], "N41": [6.86, 6.54, 2.11], "N42": [10.54, 3.8, 8.13], "N43": [7.3, 8.27, 6.18], "N44": [0.49, 6.99, 7.58], "N45": [6.46, 5.39, 5.93], "N46": [9.54, 5.72, 2.01], "N47": [3.12, 4.54, 4.73], "N48": [3.68, 8.89, 10.78], "N49": [2.29, 3.32, 9.22], "N50": [8.63, 10.54, 10.34], "N51": [7.07, 4.43, 8.45], "N52": [9.64, 9.11, 8.41], "N53": [4.94, 8.86, 2.1], "N54": [4.69, 2.59, 10.42], "N55": [8.99, 0.14, 5.95], "N56": [4.15, 0.78, 2.23], "N57": [5.3, 2.98, 5.49], "N58": [2.66, 7.0, 5.89], "N59": [3.76, 9.32, 4.57], "N60": [6.28, 6.78, 8.38], "N61": [2.3, 9.06, 2.24], "N62": [4.75, 8.52, 6.75], "N63": [8.3, 3.71, 0.99], "N64": [0.56, 10.64, 4.13], "Si65": [5.8, 1.62, 9.67], "Si66": [0.72, 9.53, 2.73], "Si67": [7.63, 9.87, 5.49], "Si68": [2.42, 4.09, 3.21], "Si69": [3.72, 9.75, 2.94], "Si70": [4.95, 8.96, 0.35], "Si71": [2.12, 7.3, 7.59], "Si72": [2.7, 9.78, 9.67], "Si73": [0.77, 0.85, 11.01], "Si74": [7.39, 2.81, 8.03], "Si75": [10.58, 10.13, 5.98], "Si76": [6.89, 6.89, 5.23], "Si77": [8.92, 1.62, 9.87], "Si78": [9.34, 8.07, 4.35], "Si79": [0.84, 3.38, 6.35], "Si80": [9.26, 5.02, 0.46], "Si81": [5.87, 5.29, 7.54], "Si82": [10.4, 5.42, 7.49], "Si83": [5.35, 7.23, 2.63], "Si84": [7.79, 5.95, 8.82], "Si85": [7.97, 2.89, 2.5], "Si86": [0.63, 3.56, 9.45], "Si87": [6.81, 3.87, 5.22], "Si88": [6.26, 8.34, 7.6], "Si89": [1.91, 5.74, 4.95], "Si90": [9.7, 7.76, 7.34], "Si91": [5.56, 1.5, 6.33], "Si92": [8.32, 10.19, 8.65], "Si93": [6.71, 3.36, 0.37], "Si94": [8.81, 0.06, 2.5], "Si95": [3.34, 4.7, 8.97], "Si96": [7.46, 9.94, 11.36], "Si97": [8.1, 5.7, 3.0], "Si98": [3.16, 2.06, 9.98], "Si99": [0.45, 6.52, 2.19], "Si100": [6.74, 6.39, 0.4], "Si101": [1.89, 6.0, 10.43], "Si102": [9.05, 1.78, 6.37], "Si103": [2.88, 2.01, 1.82], "Si104": [3.81, 3.69, 6.05], "Si105": [0.2, 1.76, 3.68], "Si106": [4.66, 10.0, 5.84], "Si107": [2.61, 1.06, 7.12], "Si108": [0.65, 9.73, 8.48], "Si109": [2.79, 7.73, 1.17], "Si110": [4.08, 7.78, 5.33], "Si111": [5.81, 0.81, 1.54], "Na112": [4.17, 4.9, 0.93]}}, "gap_in_hse06_ev": 4.44, "gap_in_r2scan_ev": 3.48, "levels": [{"charges": "−1/−2", "above_valence_edge_in_hse06_ev": 3.48, "below_conduction_edge_in_hse06_ev": 0.96, "above_valence_edge_in_r2scan_ev": 2.75, "notes_on_hse06": ["Here the spin changes on the atoms beside the Na, and hardly on the Na itself."]}, {"charges": "−2/−3", "above_valence_edge_in_hse06_ev": 3.19, "below_conduction_edge_in_hse06_ev": 1.24, "above_valence_edge_in_r2scan_ev": 2.54, "notes_on_hse06": ["Here the spin changes on the atoms beside the Na, and hardly on the Na itself."]}, {"charges": "−1/−3", "above_valence_edge_in_hse06_ev": 3.34, "below_conduction_edge_in_hse06_ev": 1.1, "above_valence_edge_in_r2scan_ev": 2.64}], "vertical_levels": [{"from_charge": "−2", "to_charge": "−1", "above_valence_edge_in_hse06_ev": 0.68, "below_conduction_edge_in_hse06_ev": 3.76}, {"from_charge": "−2", "to_charge": "−3", "above_valence_edge_in_hse06_ev": 4.58, "below_conduction_edge_in_hse06_ev": -0.14, "notes_on_hse06": ["Here it lies within the conduction band."]}, {"from_charge": "−3", "to_charge": "−2", "above_valence_edge_in_hse06_ev": 2.11, "below_conduction_edge_in_hse06_ev": 2.33}], "states_in_hse06": [{"charge": "−1", "unpaired_electrons": 0, "carriers": "on or beside the defect", "lowest_of_the_charges_tried_at_fermi_levels": "below 3.34 eV", "formation_energy_in_r2scan_ev": 6.94, "correction_included_in_hse06_ev": 0.22, "bonds_of_the_added_Na": "N at 2.32, N at 2.37, N at 2.66, N at 2.72, N at 2.78 Å", "new_bonds_between_anions": ["N8–N40 at 1.47 Å"], "unpaired_electrons_tried_in_either_method": [0, 2], "starts": {"HSE06": 2, "r²SCAN": 23}, "largest_force_ev_per_angstrom": 0.021, "relaxed_positions_of_atoms_that_moved_over_0.15_angstrom": {"N8": [3.24, 4.84, 11.24], "N14": [2.82, 6.05, 9.18], "N15": [5.93, 4.89, 0.1], "N31": [1.99, 1.22, 0.33], "N32": [7.39, 10.6, 1.7], "N36": [4.23, 7.25, 1.59], "N40": [2.92, 3.77, 1.45], "N44": [0.66, 6.83, 7.73], "N48": [3.61, 9.06, 10.85], "N53": [5.16, 9.39, 2.27], "N54": [4.55, 2.77, 10.1], "N56": [4.0, 0.97, 2.24], "N58": [2.78, 6.87, 6.02], "Si68": [2.24, 4.14, 3.06], "Si69": [3.66, 9.93, 3.02], "Si70": [4.87, 8.83, 0.55], "Si71": [2.31, 7.1, 7.87], "Si83": [5.5, 7.58, 2.67], "Si90": [9.89, 7.68, 7.4], "Si95": [3.6, 4.39, 9.41], "Si96": [7.38, 10.01, 11.24], "Si98": [3.05, 1.98, 9.89], "Si101": [1.96, 5.85, 10.69], "Si103": [2.67, 2.02, 1.7], "Si109": [2.71, 7.89, 1.19], "Na112": [4.96, 4.71, 2.21]}}, {"charge": "−2", "unpaired_electrons": 1, "carriers": "on or beside the defect", "formation_energy_in_r2scan_ev": 9.69, "correction_included_in_hse06_ev": 0.91, "bonds_of_the_added_Na": "N at 2.06, N at 2.18, N at 2.29, N at 2.43, N at 2.70 Å", "atoms_with_most_spin": [{"atom": "N8", "spin": 0.73, "from_the_added_atom_angstrom": 2.4, "bonds": "Si at 1.73, Si at 1.74, Na at 2.43 Å"}, {"atom": "N14", "spin": 0.14, "from_the_added_atom_angstrom": 4.5, "bonds": "Si at 1.70, Si at 1.75, Si at 1.78 Å"}], "unpaired_electrons_tried_in_either_method": [1], "starts": {"HSE06": 3, "r²SCAN": 11}, "largest_force_ev_per_angstrom": 0.013, "relaxed_positions_of_atoms_that_moved_over_0.15_angstrom": {"N6": [8.58, 6.34, 10.43], "N14": [2.59, 6.17, 8.88], "N15": [6.11, 4.92, 0.0], "N21": [1.44, 2.49, 3.06], "N32": [7.42, 10.59, 1.71], "N36": [4.25, 7.28, 1.55], "N40": [3.22, 3.62, 1.86], "N48": [3.63, 9.07, 10.81], "N53": [5.2, 9.36, 2.27], "N56": [4.05, 0.89, 2.27], "Si69": [3.7, 9.88, 3.0], "Si70": [4.91, 8.82, 0.52], "Si83": [5.52, 7.58, 2.65], "Si109": [2.72, 7.91, 1.15], "Na112": [4.7, 5.04, 1.65]}}, {"charge": "−3", "unpaired_electrons": 0, "lowest_of_the_charges_tried_at_fermi_levels": "above 3.34 eV", "formation_energy_in_r2scan_ev": 12.23, "correction_included_in_hse06_ev": 1.97, "bonds_of_the_added_Na": "N at 2.05, N at 2.11, N at 2.15, N at 2.22 Å", "unpaired_electrons_tried_in_either_method": [0], "starts": {"HSE06": 2, "r²SCAN": 8}, "largest_force_ev_per_angstrom": 0.021, "relaxed_positions_of_atoms_that_moved_over_0.15_angstrom": {"N6": [8.57, 6.34, 10.43], "N8": [3.32, 5.01, 10.75], "N15": [6.1, 4.9, -0.05], "N21": [1.43, 2.53, 3.02], "N32": [7.43, 10.54, 1.71], "N36": [4.24, 7.25, 1.51], "N40": [3.57, 3.45, 2.26], "N48": [3.63, 9.07, 10.8], "N53": [5.22, 9.28, 2.26], "Si70": [4.91, 8.78, 0.51], "Si83": [5.51, 7.51, 2.63], "Si109": [2.71, 7.89, 1.12], "Si111": [5.78, 0.65, 1.55], "Na112": [4.44, 5.04, 1.3]}}]}